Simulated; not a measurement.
{"formula": "Pb4MgTi2WO12", "space_group": "I4/mmm", "property": "spin–orbit splittings at the band edges", "method": {"name": "r²SCAN with spin–orbit coupling", "program": "dft", "known_error": "In our tests on 11 semiconductors with no atom heavier than tellurium, r²SCAN's split-off energies were typically 5% under the measured ones (in Carrier and Wei, arXiv:cond-mat/0403409), while its gaps are usually too narrow, and its spin splittings have had only one test against measurement (Sakano et al., arXiv:1205.3005)."}, "notes": ["The bands, and so the gap, were made self-consistent with spin–orbit coupling, with no atom moved.", "The crystal has an inversion, which with time reversal keeps every level twofold, so no band's spins are split.", "Coordinates of k are in the reciprocal axes of the conventional cell.", "The remaining notes are on the crystal's structure and ground state.", "The gap in r²SCAN is typically 20 to 30% too narrow, by our tests."], "values": {"r²SCAN_gap_without_the_coupling_eV": 2.21, "r²SCAN_gap_with_the_coupling_eV": 2.18, "valence_top_at": "Γ", "conduction_bottom_at": "zone-boundary point k = (0, 0, 1)", "valence_spin_splitting_meV": 0, "valence_spin_splitting_coefficient_α_eV_Å": 0, "conduction_spin_splitting_meV": 0, "conduction_spin_splitting_coefficient_α_eV_Å": 0}, "structure": {"cell": {"a": 5.598, "c": 15.931}, "sites": [["Pb", "8g", 0, 0.5, 0.1271], ["Mg", "2a", 0, 0, 0], ["Ti", "4e", 0, 0, 0.2433], ["W", "2b", 0, 0, 0.5], ["O", "4e", 0, 0, 0.1294], ["O", "4e", 0, 0, 0.3776], ["O", "8f", 0.25, 0.25, 0.25], ["O", "8h", 0.2595, 0.2595, 0]], "relaxed_in": "r²SCAN", "starting_structure": "a calculated one from the Materials Project"}, "ground_state": {"method": "r²SCAN", "program": "dft", "energy_above_hull_meV_per_atom": 26, "magnetic_order": "none"}, "notes_on_the_results": {"notes": ["Without the coupling, the valence edge at Γ has three levels within 281 meV. With it, the second pair of levels there lies 275 meV lower than the first, and the third 311 meV lower. The closest fit to one threefold level has a split-off energy of 63 meV. That doesn't count as a value, since the fit misses one of the levels by 13 meV.", "Without the coupling, the conduction edge isn't a threefold level that lies clear of the other bands, so it gets no split-off energy."]}, "run_times": {"this_property": ["r²SCAN+SOC single point with band energies (20 atoms, 32 k-points, with a search for the band edges over many further k-points): 24 s on 16 vCPUs (Intel Xeon)."]}}